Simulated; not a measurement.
{"formula": "Ag3AsS3", "space_group": "R3c", "property": "piezoelectric response", "method": {"name": "r²SCAN, from the Berry phases and stresses of strained cells, the Born charges and the vibrations at Γ, at 0 K", "program": "dft", "known_error": "In our tests of r²SCAN on three crystals like wurtzite, d₃₃ was 2 to 20% from the measured one, and a soft crystal's coefficients, or those whose electrons' and atoms' parts largely cancel, can be much further off."}, "notes": ["The coefficients are the independent ones of one domain, in Voigt's notation, with x along a and y in the plane of a and b. e is for a held strain, and d for a free crystal. Both change sign in the inverted crystal.", "The remaining notes are on the crystal's structure and ground state.", "r²SCAN puts Cu's and Ag's filled d levels too high, so such a compound's gap is typically 0.6 to 1.1 eV too narrow, and can close."], "caution": "Some of these results are doubtful; see the notes after them.", "values": {"largest_longitudinal_e_C_per_m2": null, "largest_longitudinal_d_pC_per_N": null, "largest_shear_d_pC_per_N": null, "size_of_hydrostatic_d_pC_per_N": null, "largest_longitudinal_g_mV_m_per_N": null, "largest_thickness_coupling_k2_percent": null, "largest_shear_thickness_coupling_k2_percent": null, "largest_clamped_film_e31f_C_per_m2": null, "largest_harvesting_figure_GPa": null, "e_C_per_m2": null, "d_pC_per_N": null}, "structure": {"cell": {"a": 10.733, "c": 9.138}, "sites": [["Ag", "18b", -0.0374, 0.3757, 0], ["As", "6a", 0, 0, 0.3829], ["S", "18b", 0.1159, 0.2155, 0.5026]], "relaxed_in": "r²SCAN", "starting_structure": "a calculated one from the Materials Project"}, "ground_state": {"method": "r²SCAN", "program": "dft", "energy_above_hull_meV_per_atom": 0, "magnetic_order": "none"}, "notes_on_the_results": {"notes": ["No reliable coefficients were found. With the atoms free, the lowest eigenvalue of the elastic constants, which counts a shear's constant twice, is −80.0 GPa, and still −2.9 GPa with the vibrations and strains stiffened by their likely error, so in this method the structure is mechanically unstable. The lowest eigenvalue belongs to a strain in the proportions ε₅ = 0.9, ε₆ = 1, with x along a and y in the plane of a and b. What the strained cells gave in r²SCAN follows. Those numbers are for a cell that is held in this shape, and don't count as results. Elastic constants, with the atoms free and no field: C₁₁ = 25.1, C₁₂ = 58.7, C₁₃ = 28.3, C₃₃ = 30.6, C₄₄ = −10.1 and C₁₄ = −26.4 GPa. Piezoelectric stress coefficients, with x along a and y in the plane of a and b: e₁₅ = −2.07, e₂₂ = 2.75, e₃₁ = −0.15 and e₃₃ = 0.08 C/m².", "The lowest vibration at Γ, at 9 cm⁻¹, is too near zero to tell whether the crystal would distort.", "The remaining notes are on the crystal's structure and ground state.", "The crystal's relaxation moved far from the starting structure."]}, "run_times": {"this_property": ["r²SCAN DFPT Γ-point phonons, permittivity and Born charges with their ground state (14 atoms, 54 k-points, further k-points of its own for the field's response): 63 s on 16 vCPUs (AMD EPYC).", "r²SCAN DFPT Γ-point phonons with their ground state (14 atoms, 176 k-points): 1.8 min on 16 vCPUs (AMD EPYC).", "r²SCAN single point with Berry-phase polarisation, 5 runs (14 atoms, 5×5×5 k-mesh): 58 s to 1.9 min each on 4 vCPUs (AMD EPYC), summing to 8.6 min.", "Together these used 80 vCPU-minutes."]}}